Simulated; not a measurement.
{"step": "cyclo[C(C(C)(CH2))CCC(CH2)CHCH]* → cyclo[C(CH2)CCCCHCH]* + CH2CC*", "face": "Ru(10-15)", "about": "Part of a network of reactions for the thermal atomic layer deposition of Ru on itself. The slab was cut from the crystal at rev-vdW-DF2's lattice (a = 2.711, c = 4.276 Å), and is 7.2 Å thick, with its lowest 50% of atoms held. It has narrow (0001) terraces, between steps of both close-packed sorts. In rev-vdW-DF2's tests of this slab with Cl, CO and an adatom, a finer k-mesh than the energies' moved an energy of adsorption by up to 0.01 eV (0.6%), a wider cell (where the site was the same) by 0.01 eV (0.6%), and more held layers by 0.13 eV (7.0%), where the percentages are of those energies' mean size.", "method": "Plane-wave PAW DFT in our DFT code. rev-vdW-DF2 made the structures and vibrations, from starts that learned potentials proposed, and r²SCAN+rVV10, optB88-vdW and RPBE are single points on those structures. optB88-vdW is close kin to rev-vdW-DF2, so their agreement shows little, and RPBE has no dispersion, so it binds large fragments too weakly. A star marks what is adsorbed. Each fragment is alone in its cell on a clean face, where a film that grows is crowded and rough. Energies are electronic, with no zero-point energy unless they say so. The slab is Ru100, with its lowest 50 atoms held, in a cell of 1.69 nm² by 25 Å, with a dipole correction. Its k-mesh is 2×2 shifted for structures and 2×2 shifted for energies, which are extrapolated from a Gaussian smearing of 0.2 eV. Each energy had a search for lower electronic states. rev-vdW-DF2's also tested for a magnet, and the other methods have spin only where it found one. Wavenumbers are with the slab held still, so by the reduced mass the stretch of a bond to one of its atoms is too low, by up to about half where that atom is much the lighter. Reactants and products are each at their lowest found, and apart, from runs that aren't among those timed here. Atoms count as bonded within 1.22 times the sum of their covalent radii plus 0.1 Å, and hollows of different stacking aren't told apart.", "search": "The learned potential PET-MAD began 18 scans and 40 guesses with the bonds half made, and refined the lowest, which it also tried at 24 other places. Another learned potential climbed from 32 copies of the lowest tops. DFT tried 1 of the lowest paths, and a lower one may exist. Moves between sites and conformers are taken to be faster than the step. One calculator jumped between all these structures, which is the likely cause of any warning on its trajectory's energy.", "known_errors": ["Against 15 barriers of small molecules on Ru, Rh, Ir and NiAl, derived from measurements (three are those of functionals that match molecular beams, one of them RPBE), the mean absolute error was 0.41 eV (46% of the mean size) in rev-vdW-DF2, 0.50 (55%) in r²SCAN+rVV10, 0.35 (39%) in optB88-vdW and 0.16 (18%) in RPBE. On average rev-vdW-DF2 put the 7 from the gas 0.56 eV (77%) too low, the 5 splittings on the surface 0.29 eV (31%) too low and the 3 recombinations 0.28 eV (22%) too high. In rev-vdW-DF2, 29 differences between them of over 0.2 eV (0.87 on average) were 58% off, and 86% had the right sign. So rev-vdW-DF2 missed our pass mark (0.2 eV and 25%, with differences under 50% off and 85% right in sign). RPBE met it. Trends between faces are barely tested. No measured case had a halogen, a precursor or a large ligand, or was on Mo or a silicide.", "A random 162 steps were searched again on PET-MAD alone, about three times as hard and from another seed. In rev-vdW-DF2 its top was over 0.1 eV lower (about 14% of a typical barrier) in 24, and that much higher in 11. Only 10 of the lower ones were converged saddles that lead to the products, and those were at most 0.5 eV lower.", "As a test of the program alone, VASP made r²SCAN+rVV10 single points on the same structures for 1099 steps of smaller fragments without spin. Its barriers differed from our DFT code's by a mean 0.004 eV (0.6% of their mean size), and by at most 0.03."], "outcome": "The top is a saddle that was converged on DFT's forces, with a negative curvature along its mode. DFT relaxations from its two sides gave the structures before and after it. Those could stop at 0.05 eV/Å, so either may be a shelf and no true minimum.", "top_above_the_reactants_eV": {"rev-vdW-DF2": 1.45, "r²SCAN+rVV10": 1.57, "optB88-vdW": 1.43, "RPBE": 1.36, "range": "0.21 eV, 14% of their mean size (0.14 eV without RPBE)"}, "reaction_energy_eV": {"rev-vdW-DF2": 0.49, "r²SCAN+rVV10": 0.47, "optB88-vdW": 0.49, "RPBE": 0.29, "range": "0.20 eV, 46% of their mean size (0.02 eV without RPBE)", "signs": "agree"}, "rates": {"about": "By transition-state theory, at kT/h over the highest in free energy of the top and the two sides, with no tunnelling, diffusion or count of equivalent paths. Where two fragments meet, a constant is per site, and is to be multiplied by both coverages. The adsorbate's atoms vibrate harmonically on a rigid slab, with imaginary modes and those under 50 cm⁻¹ raised to that, which understates the entropy of what is loosely bound.", "°C": [200, 300, 400], "forward": {"rev-vdW-DF2_zero_point_change_to_the_top_eV": -0.08, "rev-vdW-DF2_prefactor_over_the_top_at_300_°C_per_s": "1.2e+13", "log10_rate_constant_per_s": {"rev-vdW-DF2": [-1.6, 1.1, 2.9], "r²SCAN+rVV10": [-2.9, 0.0, 2.0], "optB88-vdW": [-1.4, 1.2, 3.0], "RPBE": [-0.6, 1.8, 3.6], "range": [2.3, 1.8, 1.6], "range_without_RPBE": [1.5, 1.2, 1.0]}}, "backward": {"rev-vdW-DF2_zero_point_change_to_the_top_eV": -0.02, "rev-vdW-DF2_prefactor_over_the_top_at_300_°C_per_s": "5.6e+12", "log10_rate_constant_per_s": {"rev-vdW-DF2": [2.8, 4.6, 5.8], "r²SCAN+rVV10": [1.3, 3.3, 4.7], "optB88-vdW": [3.0, 4.7, 5.9], "RPBE": [1.6, 3.5, 4.9], "range": [1.7, 1.4, 1.2], "range_without_RPBE": [1.7, 1.4, 1.2]}}}, "in_rev-vdW-DF2": {"apart": {"cyclo[C(C(C)(CH2))CCC(CH2)CHCH]*": "C to 3 Ru; C to 1 Ru (×6); C to 2 Ru (×3)", "cyclo[C(CH2)CCCCHCH]*": "C to 1 Ru (×4); C to 2 Ru (×3)", "CH2CC*": "C to 3 Ru; C to 2 Ru; C to 1 Ru"}, "along_the_path": {"before": {"eV_against_the_top_on_the_structures_mesh": -1.43, "parting_C2–C6_Å": 1.47, "bonded": "C to 3 Ru; C to 1 Ru (×6); C to 2 Ru (×3)"}, "top": {"eV_against_the_top_on_the_structures_mesh": 0.0, "parting_C2–C6_Å": 2.12, "bonded": "C to 3 Ru; C to 2 Ru (×3); C to 1 Ru (×6)"}, "after": {"eV_against_the_top_on_the_structures_mesh": -0.7, "parting_C2–C6_Å": 2.86, "bonded": "C to 3 Ru; C to 2 Ru (×4); C to 1 Ru (×5)"}}, "at_the_top": {"bonds_to_the_slab_Å": {"C1–Ru(s)": [2.0, 2.02, 2.08], "C2–Ru(s)": [2.11, 2.43], "C3–Ru(s)": [2.21], "C6–Ru(s)": [2.11], "C7–Ru(s)": [2.1, 2.2], "C8–Ru(s)": [2.15, 2.17], "C9–Ru(s)": [2.48], "C10–Ru(s)": [2.16], "C13–Ru(s)": [2.25], "C15–Ru(s)": [2.38]}, "own_bonds_Å": {"C1–C2": 1.42, "C2–C3": 1.43, "C6–C7": 1.46, "C7–C8": 1.46, "C8–C9": 1.48, "C9–C10": 1.46, "C9–C13": 1.45, "C6–C15": 1.43, "C13–C15": 1.42}, "bader_charge_e": -1.73, "bader_charges_e": {"C1": -0.48, "C2": -0.18, "C3": -0.15, "C6": -0.18, "C7": -0.29, "C8": -0.27, "C9": -0.06, "C10": -0.18, "C13": -0.11, "C15": -0.1}, "work_function_eV": {"clean": 4.87, "with_it": 4.47}, "d_band_centre_of_the_bonded_atoms_when_clean_eV": -1.45, "largest_move_of_a_slab_atom_Å": 0.19, "wavenumbers_cm-1": "445i 142 176 209 239 281 292 320 349 365 391 404 421 438 467 515 527 549 576 616 626 634 749 774 837 848 857 907 930 947 973 1030 1065 1100 1196 1209 1252 1294 1368 1385 1398 1400 2940 2974 3027 3051 3065 3066", "structure_Å": "C1 0.00 0.00 -0.10; C2 0.80 0.71 0.84; C3 1.74 0.15 1.77; H4 2.18 0.80 2.53; H5 1.57 -0.89 2.09; C6 -0.25 2.55 0.98; C7 -1.59 2.68 0.41; C8 -2.29 3.96 0.53; C9 -1.65 5.05 1.31; C10 -2.21 6.39 1.43; H11 -3.29 6.47 1.26; H12 -1.88 6.94 2.33; C13 -0.44 4.76 2.04; H14 -0.09 5.49 2.78; C15 0.23 3.51 1.92; H16 1.08 3.30 2.57; Ru(s) -0.35 1.40 -1.59; Ru(s) 1.00 -1.06 -1.50; Ru(s) -1.69 -0.92 -0.64; Ru(s) 1.56 2.44 -0.09; Ru(s) 2.99 0.15 -0.06; Ru(s) -1.63 3.77 -1.50; Ru(s) -2.96 1.49 -0.65; Ru(s) -4.14 3.90 -0.61; Ru(s) 0.43 4.87 -0.02; Ru(s) -0.97 7.22 -0.12"}}, "notes": ["Whatever has over nine atoms other than H is in a wider cell than the rest. Each energy is taken against its own cell's clean slab."], "run_times": ["a search for a fragment's poses with the learned potential PET-MAD (116 atoms): 1,441 s on 16 vCPUs (AMD EPYC).", "a search for a step's saddles with the learned potential PET-MAD (116 atoms): 961 s on 16 vCPUs (AMD EPYC).", "rev-vdW-DF2 search for a saddle and its ends in our DFT code, with the learned potential PET-MAD choosing the steps (116 atoms): 1,171 s on 16 vCPUs (Intel Xeon).", "rev-vdW-DF2 relaxation of a slab in our DFT code (100 atoms): 60 s on 16 vCPUs (AMD EPYC).", "rev-vdW-DF2 single point on a slab in our DFT code, with a search for lower electronic states, 3 runs (100 to 116 atoms): 44 to 864 s each on 16 vCPUs (AMD EPYC, Intel Xeon).", "r²SCAN+rVV10 single point on a slab in our DFT code, with a search for lower electronic states, 2 runs (100 to 116 atoms): 226 to 309 s each on 16 vCPUs (AMD EPYC).", "optB88-vdW single point on a slab in our DFT code, with a search for lower electronic states, 2 runs (100 to 116 atoms): 54 to 106 s each on 16 vCPUs (AMD EPYC).", "RPBE single point on a slab in our DFT code, with a search for lower electronic states, 2 runs (100 to 116 atoms): 59 s each on 16 vCPUs (AMD EPYC, Intel Xeon).", "searches for saddles and their ends with a learned potential, and not DFT (116 atoms): 59 s on one shared H100.", "rev-vdW-DF2 force constants of an adsorbate by finite differences in our DFT code, 3 runs (116 atoms): 1,451 to 2,038 s each on 16 vCPUs (AMD EPYC, Intel Xeon)."]}